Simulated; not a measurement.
{"formula": "BaYCuFeO5", "space_group": "P4mm", "property": "electronic permittivity and Born charges", "method": {"name": "HSE06 perturbation theory, with the ions held, on the structure from r²SCAN+U (U = 2.5 eV on Fe), in its magnetic order", "program": "dft", "known_error": "In our tests of HSE06 on 15 magnetic insulators, beside four in which it gave no value or didn't finish, the electronic permittivity was typically 6% from the measured one, and no crystal's mean error was much over 10%, except in two compounds of Eu, whose values were 20 and 51% too high."}, "notes": ["The indices and the reflectance, at normal incidence, hold well below the gap and above the vibrations, and the polarisability is by Clausius and Mossotti's relation. A single permittivity is a mean over directions, and the single index and the reflectance follow from the mean electronic permittivity. The principal indices are listed lowest first, and the birefringence is their spread.", "Tensors have x along a and y in the plane of a and b, and a Born tensor is that of the atom at its site's listed position, with a row for each direction of the field. An element's sites are numbered in the structure's order.", "The structure's stability wasn't tested in HSE06.", "The remaining notes are on the crystal's structure and ground state.", "r²SCAN+U can choose the wrong magnetic order, or give one to a crystal that really has none."], "caution": "Some of these results are doubtful; see the notes after them.", "structure": {"cell": {"a": 3.859, "c": 7.781}, "sites": [["Ba", "1a", 0, 0, 0], ["Y", "1a", 0, 0, 0.4673], ["Cu", "1b", 0.5, 0.5, 0.2576], ["Fe", "1b", 0.5, 0.5, 0.711], ["O", "1b", 0.5, 0.5, 0.9489], ["O", "2c", 0.5, 0, 0.2803], ["O", "2c", 0.5, 0, 0.6439]], "relaxed_in": "r²SCAN+U (U = 2.5 eV on Fe)", "starting_structure": "a calculated one from the Materials Project"}, "values": {"electronic_permittivity": 4.72, "refractive_index": 2.17, "principal_refractive_indices": [2.075, 2.221, 2.221], "birefringence": 0.146, "reflectance_below_the_gap": 0.137, "electronic_polarisability_Å3_per_formula_unit": 15.3, "electronic_permittivity_tensor": [[4.93, 0, 0], [0, 4.93, 0], [0, 0, 4.31]], "born_charges_e": [{"site": "Ba", "mean": 2.79, "tensor": [[2.83, 0, 0], [0, 2.83, 0], [0, 0, 2.7]]}, {"site": "Y", "mean": 3.89, "tensor": [[3.73, 0, 0], [0, 3.73, 0], [0, 0, 4.21]]}, {"site": "Cu", "mean": 2.0, "tensor": [[2.41, 0, 0], [0, 2.41, 0], [0, 0, 1.18]]}, {"site": "Fe", "mean": 3.25, "tensor": [[3.62, 0, 0], [0, 3.62, 0], [0, 0, 2.49]]}, {"site": "O1", "mean": -2.29, "tensor": [[-2.0, 0, 0], [0, -2.0, 0], [0, 0, -2.88]]}, {"site": "O2", "mean": -2.33, "tensor": [[-2.16, 0, 0], [0, -2.83, 0], [0, 0, -2.0]]}, {"site": "O3", "mean": -2.49, "tensor": [[-2.3, 0, 0], [0, -3.32, 0], [0, 0, -1.85]]}]}, "ground_state": {"method": "r²SCAN+U", "program": "dft", "energy_above_hull_meV_per_atom": 0, "magnetic_order": "antiferromagnetic"}, "notes_on_the_results": {"notes": ["Where the gap without exact exchange is narrow or closed, as it is here, HSE06's electronic permittivity can be far off.", "The remaining notes are on the crystal's structure and ground state.", "The crystal has moments on Cu, which has no U, and in our tests on such compounds the gap in r²SCAN+U was typically a third of HSE06's."]}, "run_times": {"this_property": ["HSE06 single point (18 atoms, 32 k-points, spin-polarised): 1.7 min on 16 vCPUs (AMD EPYC).", "HSE06 DFPT permittivity and Born charges with their ground state (18 atoms, 32 k-points, spin-polarised): 11 min on 16 vCPUs (AMD EPYC).", "Together these used 3.3 vCPU-hours."]}}